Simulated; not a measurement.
{"formula": "Cs3KAg2As2", "space_group": "Pm", "property": "refractive index and optical absorption", "method": {"name": "r²SCAN+rVV10 by independent particles, moved to HSE06's gap, without excitons, local fields, phonons or spin–orbit coupling", "program": "dft", "known_error": "In our tests on 54 crystals with direct gaps over 1.2 eV, it missed the refractive index measured below the gap by 3% on average, while Abbe numbers were about a quarter too high, and absorption near the edge was often only half the measured."}, "notes": ["The onsets share the error of HSE06's gap. In our tests on 80 compounds of Cu or Ag, HSE06 missed the measured gap by 0.35 eV on average, and was usually too narrow.", "The remaining notes are on the crystal's structure and ground state.", "The gap in r²SCAN+rVV10 is typically 20 to 30% too narrow, by our tests."], "caution": "Some of these results are doubtful; see the notes after them.", "values": {"refractive_index_at_long_wavelengths": 2.59, "electronic_permittivity": 6.72, "refractive_index_at_589_nm": 3.26, "refractive_index_at_589_nm_by_polarisation": {"at 34° from a": 2.68, "at 51° from c": 3.37, "along b": 3.66}, "birefringence_at_long_wavelengths": 0.333, "birefringence_at_589_nm": 0.984, "abbe_number": null, "onset_of_direct_absorption_at_1_per_μm_eV": 1.85, "onset_above_band_gap_eV": 0.25, "onset_of_direct_absorption_at_10_per_μm_eV": 2.33, "direct_absorption_at_589_nm_per_μm": 3.0, "efficiency_of_an_ideal_solar_cell_0.5_μm_thick_by_direct_absorption_percent": 23.2}, "structure": {"cell": {"a": 6.524, "b": 6.23, "c": 7.017, "beta": 106.62}, "sites": [["Cs", "1a", 0, 0, 0], ["Cs", "1a", 0.3591, 0, 0.6707], ["Cs", "1b", 0.0927, 0.5, 0.3605], ["K", "1b", 0.7442, 0.5, 0.6817], ["Ag", "2c", 0.5479, 0.2476, 0.1888], ["As", "1a", 0.7886, 0, 0.4426], ["As", "1b", 0.3296, 0.5, 0.9254]], "relaxed_in": "r²SCAN+rVV10", "starting_structure": "a calculated one from the Open Quantum Materials Database"}, "ground_state": {"method": "r²SCAN+rVV10", "program": "dft", "energy_above_hull_meV_per_atom": 14, "magnetic_order": "none"}, "notes_on_the_results": {"notes": ["Every transition is moved up by 0.35 eV, which makes the least direct gap 1.60 eV, as in HSE06. That is also its band gap.", "The transition across r²SCAN+rVV10's least direct gap, at Γ, is weak: its Kane energy 2|p|²/m is 0.20 eV, as a mean over polarisations. The first transition at that point whose mean Kane energy is 1 eV or more lies 0.46 eV higher.", "Some polarisation reaches 1 per μm at 1.69 eV, and at 2.04 eV all of them do, a spread of 0.35 eV. The first polarisation lies at 28° from a and the last along b, 90° apart.", "Up to 9 eV, the mean ε₂, smoothed by 0.1 eV, has a peak of 10 at 3.5 eV.", "Light of 589 nm lies above the direct gap, so the index there is the real part of a complex one, which we haven't tested and which can change fast with the wavelength. The mean index rises by 0.3884 from 656 to 486 nm, for an Abbe number of 5.8, which doesn't count, since the crystal absorbs at or near those wavelengths.", "Sunlight (AM1.5G) offers 25.6 mA/cm² above the band gap of 1.60 eV, of which a film 500 nm thick on a mirror, with no reflection at its front, absorbs 19.5. With only the radiative loss of a perfect absorber with that gap, a film's efficiency would be 23.2%."]}, "run_times": {"this_property": ["HSE06 single point with band energies (8 atoms, 64 k-points, bands at 1 k-point): 15 s on 16 vCPUs (AMD EPYC).", "r²SCAN+rVV10 single point with independent-particle optics (8 atoms, 72 k-points, 36-point k-mesh for the optics, 100 bands, k·p interpolation between the k-points): 69 s on 4 vCPUs (Intel Xeon).", "r²SCAN+rVV10 single point with independent-particle optics (8 atoms, 72 k-points, 1 k-point for the optics, 14 empty bands): 52 s on 4 vCPUs (Intel Xeon).", "Together these used 12 vCPU-minutes."]}}